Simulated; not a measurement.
{"material": "amorphous La₀.₆B₀.₄O₁.₅ on GaN", "family": "amorphous insulators on GaN and silicon carbide", "design": {"channel": "GaN", "host": "La", "guest": "B", "share": 0.4, "nitrogen": 0}, "what": "one cell of amorphous La₀.₆B₀.₄O₁.₅", "formula": "La24B16O60", "method": "Quenched from the melt with the learned potential PET-MAD, which also gave the vibrations, and relaxed with its cell in r²SCAN (our DFT code). The gap with vibrations is from one snapshot, so its difference from the gap at rest is noisy. A gap is at Γ. It passes over one filled level for every 20 anions, and up to as many empty ones that are spread over fewer than ten atoms. The optical permittivity is from r²SCAN in VASP.", "check_against_measurements": {"summary": "Barriers for holes were compared with 18 photoemission values from three groups, mostly of simple oxides on GaN. A change of insulator within one group's values was 0.63 eV off, against 1.03 eV for predicting no change, but among the metal oxides alone it was hardly better than predicting no change. Barriers for electrons failed the same check (1.6 eV off, no better than no change), and oxynitrides, the interface's own dipole and the other properties are unchecked.", "properties": {"barrier for holes": {"bar": "missed, with an error in a change of 0.63 eV, where 0.5 was allowed and predicting no change gives 1.03", "least_change_taken_as_resolved": "0.65 eV"}}, "failed": {"barrier for electrons": "an error in a change of 1.63 eV, against a bar of 0.50 and 1.60 for predicting no change"}}, "known_limit": "Against 12 measured cases on GaN and SiC, ten of this method's conduction edges were within about 0.8 eV, as often high as low. MgO's was about 3 eV too low, and that of an oxide of Al and Ti 1.5 eV too high. So a change in the barrier for electrons between insulators was no better than predicting none.", "caveats": ["By our own rule, a cell is partly crystallised if its cations' strongest Bragg peak is over half a perfect crystal's. Glassy ones have 0.15 to 0.4 of it, and some lie between.", "The hybrid's gaps of these glasses can miss those of real films by about 2 eV either way. Silica's is 9.9 eV against a measured 8.9 (Afanas'ev and Stesmans, 2000), and MgO's barriers on GaN are 2.3 eV for holes and 0.1 for electrons, against a measured 1.2 and 2.8 (Supardan and colleagues, 2019)."], "quench_ps": 14.1, "partly_crystallised": false, "density_g_cm3": 5.181, "optical_permittivity_zz": 3.52, "gap_ev": {"r2scan": 4.62, "hse06": 5.76, "dielectric_dependent_pbe0": 6.818, "dielectric_dependent_pbe0_with_vibrations": 6.439}, "cations": {"B": {"anions_around": 3.0, "median_bond_angstrom": 1.377}, "La": {"anions_around": 7.458, "median_bond_angstrom": 2.525}}, "largest_force_left_ev_angstrom": 0.029, "structure_from_learned_potential": {"lattice_angstrom": [[11.238, 0.0, 0.0], [0.0, 11.238, 0.0], [0.0, 0.0, 11.238]], "sites_fractional": [["O", 0.0514, 0.2719, 0.459], ["B", 0.0229, 0.9174, 0.0614], ["La", 0.749, 0.6688, 0.4934], ["O", 0.2544, 0.5239, 0.1226], ["B", 0.7824, 0.0322, 0.8888], ["O", 0.4928, 0.5433, 0.3252], ["La", 0.7498, 0.065, 0.317], ["B", 0.6026, 0.4961, 0.2831], ["O", 0.143, 0.9315, 0.0831], ["La", 0.4227, 0.4314, 0.0521], ["La", 0.9919, 0.7971, 0.7587], ["O", 0.9137, 0.2102, 0.6716], ["O", 0.9661, 0.6335, 0.5813], ["O", 0.1207, 0.9902, 0.7677], ["O", 0.4832, 0.7215, 0.8226], ["La", 0.7595, 0.3567, 0.0304], ["O", 0.5728, 0.2409, 0.3536], ["O", 0.7874, 0.8891, 0.4524], ["La", 0.8968, 0.6629, 0.1493], ["O", 0.9671, 0.3942, 0.8918], ["O", 0.3859, 0.6229, 0.4879], ["B", 0.0077, 0.6458, 0.4672], ["O", 0.9828, 0.8253, 0.9951], ["O", 0.6232, 0.5483, 0.6105], ["O", 0.9699, 0.9788, 0.3895], ["O", 0.6935, 0.4862, 0.3636], ["O", 0.2019, 0.7341, 0.8032], ["O", 0.663, 0.2209, 0.1662], ["O", 0.0791, 0.7069, 0.1976], ["La", 0.0091, 0.1492, 0.8524], ["La", 0.0976, 0.3942, 0.0769], ["La", 0.3184, 0.9215, 0.8024], ["O", 0.618, 0.9818, 0.1944], ["O", 0.896, 0.4509, 0.1537], ["O", 0.3757, 0.4747, 0.855], ["O", 0.5349, 0.0623, 0.5261], ["La", 0.7077, 0.9645, 0.6564], ["O", 0.9012, 0.1832, 0.2186], ["B", 0.4749, 0.7332, 0.9417], ["La", 0.2372, 0.5589, 0.3374], ["O", 0.2373, 0.9802, 0.4732], ["O", 0.6974, 0.3973, 0.8264], ["O", 0.5588, 0.7261, 0.4131], ["La", 0.3449, 0.2634, 0.7975], ["B", 0.9666, 0.5194, 0.8926], ["O", 0.4974, 0.9465, 0.6957], ["La", 0.0146, 0.4125, 0.6583], ["La", 0.8865, 0.3772, 0.3415], ["B", 0.1208, 0.2777, 0.3557], ["O", 0.3091, 0.7358, 0.25], ["La", 0.1997, 0.7121, 0.0368], ["La", 0.49, 0.8224, 0.2258], ["O", 0.1787, 0.1822, 0.3076], ["B", 0.8352, 0.2379, 0.5837], ["O", 0.1129, 0.6998, 0.4423], ["O", 0.7602, 0.7667, 0.6848], ["La", 0.2629, 0.1145, 0.1047], ["La", 0.6838, 0.6115, 0.7952], ["O", 0.3058, 0.3482, 0.4312], ["O", 0.1429, 0.2574, 0.7295], ["O", 0.7921, 0.1394, 0.9488], ["O", 0.9132, 0.579, 0.8028], ["La", 0.1645, 0.8747, 0.3165], ["B", 0.4818, 0.6332, 0.4177], ["O", 0.8228, 0.3594, 0.5555], ["O", 0.8727, 0.9902, 0.8177], ["B", 0.6535, 0.6478, 0.0675], ["O", 0.4065, 0.8151, 0.9982], ["La", 0.5948, 0.3553, 0.5432], ["B", 0.6098, 0.3129, 0.8263], ["La", 0.373, 0.132, 0.3998], ["B", 0.2973, 0.3984, 0.5397], ["B", 0.9647, 0.1198, 0.1383], ["B", 0.9048, 0.9253, 0.4757], ["O", 0.9433, 0.9971, 0.1197], ["O", 0.2022, 0.4723, 0.5724], ["O", 0.0477, 0.1739, 0.0661], ["O", 0.3732, 0.0771, 0.9288], ["B", 0.4633, 0.0379, 0.6219], ["O", 0.1007, 0.3822, 0.2899], ["O", 0.6776, 0.713, 0.1643], ["La", 0.3438, 0.598, 0.7012], ["O", 0.7713, 0.1568, 0.521], ["O", 0.9464, 0.921, 0.5904], ["O", 0.6076, 0.4573, 0.1694], ["O", 0.3901, 0.3891, 0.6202], ["B", 0.5605, 0.2385, 0.2326], ["O", 0.5568, 0.2886, 0.937], ["O", 0.4503, 0.2312, 0.178], ["O", 0.3531, 0.9894, 0.246], ["O", 0.0299, 0.5765, 0.9807], ["La", 0.1017, 0.0822, 0.5706], ["O", 0.3592, 0.0998, 0.6458], ["O", 0.9313, 0.5979, 0.3781], ["La", 0.5695, 0.0831, 0.0187], ["O", 0.5369, 0.6479, 0.0147], ["O", 0.2645, 0.2958, 0.9997], ["O", 0.6758, 0.9735, 0.8799], ["O", 0.5719, 0.2528, 0.7291], ["O", 0.7401, 0.5888, 0.005]]}, "structure_after_r2scan": {"lattice_angstrom": [[11.28, 0.247, -0.014], [0.247, 11.028, -0.155], [-0.014, -0.155, 11.515]], "sites_fractional": [["O", 0.0751, 0.2678, 0.4552], ["B", 0.0217, 0.9234, 0.0582], ["La", 0.7382, 0.6767, 0.4932], ["O", 0.2535, 0.5211, 0.1345], ["B", 0.7808, 0.0369, 0.8848], ["O", 0.4877, 0.5609, 0.3246], ["La", 0.7585, 0.064, 0.321], ["B", 0.5965, 0.5015, 0.2878], ["O", 0.1432, 0.9312, 0.0633], ["La", 0.4217, 0.4245, 0.0575], ["La", 0.9986, 0.8126, 0.7708], ["O", 0.9299, 0.2026, 0.6558], ["O", 0.9536, 0.5626, 0.5091], ["O", 0.1209, 0.9885, 0.78], ["O", 0.5028, 0.7073, 0.841], ["La", 0.7614, 0.3522, 0.0364], ["O", 0.5822, 0.2332, 0.3548], ["O", 0.7905, 0.8943, 0.47], ["La", 0.8871, 0.6772, 0.1309], ["O", 0.9651, 0.3881, 0.9016], ["O", 0.3887, 0.6301, 0.4978], ["B", 0.9864, 0.6416, 0.4233], ["O", 0.9677, 0.8469, 0.9834], ["O", 0.6213, 0.5416, 0.6186], ["O", 0.9626, 0.9853, 0.401], ["O", 0.683, 0.4879, 0.3706], ["O", 0.2111, 0.7334, 0.807], ["O", 0.6685, 0.2164, 0.1691], ["O", 0.0665, 0.7324, 0.177], ["La", 0.0035, 0.1606, 0.8516], ["La", 0.0956, 0.3947, 0.0915], ["La", 0.3247, 0.9159, 0.8108], ["O", 0.6299, 0.9704, 0.2038], ["O", 0.8931, 0.4589, 0.1542], ["O", 0.3728, 0.4731, 0.8647], ["O", 0.511, 0.0774, 0.5352], ["La", 0.694, 0.9692, 0.6596], ["O", 0.9054, 0.1944, 0.23], ["B", 0.4739, 0.7237, 0.954], ["La", 0.2475, 0.5625, 0.3468], ["O", 0.2375, 0.9992, 0.4455], ["O", 0.7038, 0.3806, 0.83], ["O", 0.5504, 0.7406, 0.4205], ["La", 0.3466, 0.2596, 0.8025], ["B", 0.9779, 0.5117, 0.8885], ["O", 0.4866, 0.9298, 0.6779], ["La", 0.0268, 0.4063, 0.6412], ["La", 0.8858, 0.4039, 0.3466], ["B", 0.1258, 0.2913, 0.3501], ["O", 0.2997, 0.7435, 0.2568], ["La", 0.2016, 0.7052, 0.0356], ["La", 0.4849, 0.8173, 0.2256], ["O", 0.1878, 0.2108, 0.2777], ["B", 0.8385, 0.2273, 0.581], ["O", 0.0901, 0.6981, 0.4205], ["O", 0.7673, 0.762, 0.6831], ["La", 0.2597, 0.1096, 0.0934], ["La", 0.7038, 0.5993, 0.788], ["O", 0.3273, 0.3573, 0.4335], ["O", 0.1466, 0.2558, 0.7342], ["O", 0.795, 0.1361, 0.9577], ["O", 0.9385, 0.569, 0.79], ["La", 0.1459, 0.8841, 0.3057], ["B", 0.4777, 0.6457, 0.4239], ["O", 0.8247, 0.346, 0.5438], ["O", 0.8648, 0.004, 0.8017], ["B", 0.6419, 0.6356, 0.0752], ["O", 0.3976, 0.8126, 0.9978], ["La", 0.5985, 0.3381, 0.5504], ["B", 0.6147, 0.3001, 0.8322], ["La", 0.3747, 0.1391, 0.381], ["B", 0.3099, 0.3998, 0.5442], ["B", 0.9651, 0.1274, 0.1471], ["B", 0.9094, 0.9241, 0.4868], ["O", 0.955, 0.9992, 0.1407], ["O", 0.2137, 0.4751, 0.5774], ["O", 0.0358, 0.1771, 0.0649], ["O", 0.3845, 0.0747, 0.9305], ["B", 0.443, 0.0307, 0.6197], ["O", 0.0959, 0.4074, 0.3057], ["O", 0.6731, 0.7018, 0.1691], ["La", 0.3608, 0.5925, 0.7111], ["O", 0.7583, 0.1465, 0.542], ["O", 0.969, 0.9036, 0.5885], ["O", 0.6045, 0.4574, 0.1769], ["O", 0.3965, 0.3794, 0.6277], ["B", 0.568, 0.2379, 0.2362], ["O", 0.5618, 0.2839, 0.9414], ["O", 0.4574, 0.236, 0.1837], ["O", 0.364, 0.9972, 0.226], ["O", 0.0338, 0.5754, 0.9765], ["La", 0.1161, 0.0779, 0.5804], ["O", 0.3354, 0.0838, 0.6571], ["O", 0.8962, 0.6517, 0.3403], ["La", 0.5752, 0.0759, 0.0329], ["O", 0.5189, 0.6439, 0.0414], ["O", 0.2595, 0.2947, 0.999], ["O", 0.6766, 0.9772, 0.879], ["O", 0.5744, 0.2383, 0.7374], ["O", 0.7229, 0.5816, 0.9999]]}, "run_times": ["r²SCAN and HSE06 on the channel's crystal in our DFT code (4 atoms): 11 s on 16 vCPUs (Intel Xeon).", "melt, quench and vibrations of the glass with PET-MAD, 6 runs (100 atoms): 2,052 to 2,520 s each on 4 vCPUs (AMD EPYC).", "r²SCAN relaxation of the glass in our DFT code, 6 runs (100 atoms): 241 to 827 s each on 16 vCPUs (AMD EPYC).", "levels of the glass in our DFT code, once with HSE06 and twice with dielectric-dependent PBE0, 6 runs (100 atoms): 228 to 467 s each on 16 vCPUs (AMD EPYC).", "melt and quench of the insulator on the channel with PET-MAD, 10 runs (282 atoms): 700 to 1,609 s each on 16 vCPUs (AMD EPYC, Intel Xeon).", "r²SCAN relaxation of the stack in our DFT code, 10 runs (372 atoms): 352 to 2,096 s each on 16 vCPUs (AMD EPYC, Intel Xeon)."]}